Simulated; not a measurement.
{"formula": "Na3AgO2", "space_group": "Ibam", "property": "phonon spectrum", "method": {"name": "harmonic phonons by finite displacements in r²SCAN", "program": "The DFT code for the forces and phonopy 4.13 for the interpolation, with our own scripts for the force constants and sums", "known_error": "In our tests of r²SCAN on insulators without moments, the highest optical frequency at Γ, without any longitudinal shift, was typically 1.3% from the measured one (91 crystals) and the entropy at 298 K 1.2% (62), with nine in ten within about 6 and 4%, but one soft polar mode was 30% too low."}, "notes": ["The force constants are from frozen waves at 5 distinct wavevectors, on a superlattice that is at least 10 Å across.", "The LO–TO splitting is from Born charges and ε∞ found by perturbation theory with r²SCAN.", "The optical frequencies at Γ are without the shift of the longitudinal modes.", "The sums over the modes are given whether or not the crystal survives to each temperature, and leave out anharmonicity and thermal expansion.", "An instability between the calculated wavevectors could be missed, as could a weak one to a uniform strain.", "The Debye temperature is that of a Debye spectrum with the same mean frequency, and can lie far from the usual one, which rests on the sound waves.", "The dispersion's lines are in the reciprocal axes of the conventional cell, and run from Γ up to the wave that doubles the primitive cell. A point with * is interpolated, which is least sure for the lowest branches, and can make a real mode imaginary. At ζ = 0 the longitudinal modes have their shift for that direction.", "Wavevectors q are in the reciprocal axes of the conventional cell. After ≡ comes the shortest equivalent one.", "The remaining notes are on the crystal's structure and ground state.", "r²SCAN puts Cu's and Ag's filled d levels too high, so such a compound's gap is typically 0.8 to 1.5 eV too narrow, and can close."], "caution": "The crystal's structure or ground state is in some doubt; see the notes after the results.", "values": {"has_imaginary_modes": false, "highest_frequency_cm-1": 548, "optical_frequencies_at_gamma_cm-1": [100, 106, 121, 125, 137, 141, 149, 149, 155, 175, 182, 201, 206, 214, 230, 232, 238, 255, 273, 273, 277, 293, 296, 296, 299, 301, 302, 304, 304, 423, 474, 478, 484], "highest_longitudinal_frequency_at_gamma_cm-1": 548, "frequencies_at_zone_boundary_cm-1": {"q = (0, 0, 1) ≡ (0, 1, 0)": [64, 69, 86, 94, 107, 114, 122, 123, 137, 138, 150, 154, 160, 185, 193, 195, 200, 229, 230, 237, 237, 252, 281, 281, 281, 289, 300, 302, 304, 316, 328, 361, 420, 475, 505, 527], "q = (1/2, 1/2, 0)": [72, 77, 96, 100, 106, 109, 121, 129, 141, 143, 157, 184, 186, 200, 210, 213, 213, 218, 224, 239, 243, 255, 259, 267, 279, 284, 291, 296, 298, 302, 311, 336, 460, 474, 503, 508], "q = (0, 1/2, 1/2)": [74, 74, 83, 83, 105, 105, 132, 132, 157, 157, 185, 185, 193, 193, 196, 196, 201, 201, 214, 214, 245, 245, 267, 267, 290, 290, 297, 297, 304, 304, 355, 355, 443, 443, 494, 494], "q = (1/2, 0, 1/2)": [83, 83, 93, 93, 104, 104, 140, 140, 177, 177, 177, 177, 190, 190, 204, 204, 218, 218, 223, 223, 232, 232, 255, 255, 279, 279, 290, 290, 307, 307, 329, 329, 456, 456, 492, 492]}, "dispersion_cm-1": {"(ζ, 0, 0)": {"ζ = 0": [0, 0, 0, 100, 106, 121, 125, 137, 143, 149, 149, 155, 175, 182, 206, 206, 214, 230, 232, 238, 255, 273, 277, 282, 293, 296, 299, 301, 302, 304, 304, 331, 423, 474, 484, 548], "ζ = 1/2*": [71, 77, 97, 99, 104, 106, 116, 136, 145, 146, 157, 171, 180, 207, 210, 211, 216, 218, 236, 240, 242, 254, 256, 268, 281, 284, 288, 293, 301, 301, 311, 337, 461, 478, 486, 520], "ζ = 1": [64, 69, 86, 94, 107, 114, 122, 123, 137, 138, 150, 154, 160, 185, 193, 195, 200, 229, 230, 237, 237, 252, 281, 281, 281, 289, 300, 302, 304, 316, 328, 361, 420, 475, 505, 527]}, "(0, ζ, 0)": {"ζ = 0": [0, 0, 0, 100, 106, 121, 125, 137, 141, 149, 149, 155, 182, 182, 201, 206, 214, 230, 232, 238, 255, 273, 273, 277, 293, 296, 297, 299, 301, 302, 304, 355, 423, 474, 478, 548], "ζ = 1/2*": [40, 44, 75, 101, 102, 116, 117, 131, 136, 141, 150, 161, 165, 183, 197, 201, 209, 232, 234, 244, 245, 252, 277, 284, 286, 287, 297, 300, 302, 311, 320, 358, 422, 476, 487, 541], "ζ = 1": [64, 69, 86, 94, 107, 114, 122, 123, 137, 138, 150, 154, 160, 185, 193, 195, 200, 229, 230, 237, 237, 252, 281, 281, 281, 289, 300, 302, 304, 316, 328, 361, 420, 475, 505, 527]}, "(0, 0, ζ)": {"ζ = 0": [0, 0, 0, 100, 106, 121, 125, 137, 141, 149, 150, 155, 175, 182, 201, 206, 214, 230, 232, 238, 255, 273, 273, 277, 293, 297, 299, 301, 302, 304, 304, 390, 423, 474, 478, 484], "ζ = 1/2*": [64, 65, 92, 98, 98, 101, 125, 137, 155, 161, 184, 192, 192, 192, 196, 199, 201, 202, 206, 221, 234, 239, 272, 275, 288, 290, 292, 294, 305, 314, 337, 370, 445, 446, 479, 503], "ζ = 1": [64, 69, 86, 94, 107, 114, 122, 123, 137, 138, 150, 154, 160, 185, 193, 195, 200, 229, 230, 237, 237, 252, 281, 281, 281, 289, 300, 302, 304, 316, 328, 361, 420, 475, 505, 527]}}, "density_of_states": {"bin_width_cm-1": 40, "percent_of_modes": [0, 5, 12, 12, 12, 14, 11, 18, 4, 0, 1, 4, 5, 1]}, "mean_frequency_cm-1": 235, "mean_frequency_by_element_cm-1": {"Na": 208, "Ag": 124, "O": 332}, "debye_temperature_of_the_mean_frequency_K": 452, "widest_gap_cm-1": 30, "branch_groups": [{"branches": 32, "range_cm-1": [0, 390], "kinetic_energy_percent": {"Na": 56, "O": 26, "Ag": 18}}, {"branches": 4, "range_cm-1": [420, 548], "kinetic_energy_percent": {"O": 91}}], "zero_point_energy_meV_per_atom": 43.8, "vibrational_free_energy_meV_per_atom": {"50 K": 44, "100 K": 41, "200 K": 28, "298 K": 5, "600 K": -106, "1000 K": -311}, "vibrational_entropy_J_per_K_mol_atoms": {"50 K": 1.8, "100 K": 7.2, "200 K": 18.1, "298 K": 26.5, "600 K": 42.8, "1000 K": 55.3}, "isochoric_heat_capacity_J_per_K_mol_atoms": {"50 K": 4.3, "100 K": 11.7, "200 K": 19.4, "298 K": 22.1, "600 K": 24.2, "1000 K": 24.7}, "isochoric_specific_heat_at_298_K_J_per_g_K": 0.634, "mean_on_site_force_constant_N_per_m": {"Na": 64, "Ag": 151, "O": 116}, "rms_displacement_along_one_axis_at_298_K_Å": {"Na": 0.108, "Ag": 0.093, "O": 0.098}, "rms_displacement_along_one_axis_at_0_K_Å": {"Na": 0.063, "Ag": 0.04, "O": 0.062}, "rms_displacement_by_axis_at_298_K_Å": {"Na": {"a": 0.108, "b": 0.109, "c": 0.108}, "Ag": {"a": 0.094, "b": 0.091, "c": 0.094}, "O": {"a": 0.095, "b": 0.095, "c": 0.103}}}, "structure": {"cell": {"a": 5.432, "b": 10.843, "c": 5.882}, "sites": [["Na", "4a", 0, 0, 0.25], ["Na", "8g", 0, 0.2604, 0.25], ["Ag", "4d", 0.5, 0, 0], ["O", "8j", 0.2258, 0.1353, 0]], "relaxed_in": "r²SCAN", "starting_structure": "a measured one from the Crystallography Open Database"}, "ground_state": {"method": "r²SCAN", "program": "dft", "energy_above_hull_meV_per_atom": 0, "magnetic_order": "none"}, "notes_on_the_results": {"notes": ["The zone's boundary is listed only where a wave doubles the cell. The softest mode there has 79% of its kinetic energy on Ag and 15% on Na, and moves the atoms mostly along a. Ag moves furthest.", "The remaining notes are on the crystal's structure and ground state.", "Learned potentials relaxed some other structures of this formula and put them higher, and DFT didn't calculate them, so one may still be lower."]}, "run_times": {"this_property": ["r²SCAN single point, 15 runs (12 atoms, 128 k-points): 10 to 27 s each on 4 vCPUs (AMD EPYC), summing to 5.7 min.", "r²SCAN single point, 37 runs (24 atoms, 64 k-points): 12 to 22 s each on 16 vCPUs (AMD EPYC), summing to 9.8 min.", "r²SCAN DFPT permittivity and Born charges with their ground state (12 atoms, 96 k-points, further k-points of its own for the field's response): 19 s on 16 vCPUs (AMD EPYC).", "phonopy, phonon spectrum and thermal properties from given force constants (12 atoms): 7 s on 4 vCPUs (AMD EPYC).", "phonopy, phonon density of states from given force constants (12 atoms): 4 s on 4 vCPUs (AMD EPYC).", "phonopy, phonon dispersion from given force constants (12 atoms): 2 s on 4 vCPUs (AMD EPYC).", "Together these used 3.1 vCPU-hours."]}}